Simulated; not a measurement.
{"formula": "BaIr2Zn5", "space_group": "Immm", "property": "orbital make-up of the electronic states", "method": {"name": "r²SCAN, with Löwdin's projections of the states", "program": "our DFT code", "known_error": "In our tests on 61 crystals, our DFT code and VASP agreed within 0.05 eV on a centre and 1 point on a share nine times in ten, but another choice of orbitals often changes a share by 10 to 60% of itself, and typically moves a centre by 0.1 eV, or by 0.3 for an early metal's d and 0.7 for a metal's p."}, "notes": ["Our DFT code projects the states on free atoms' orbitals, made orthogonal by Löwdin's method, and our own script averages over energy, so counts and shares are approximate.", "A shell's centre is the mean energy of the middle 80% of its filled states, over all its element's atoms, and its marks are the means around their 10% and 90% points. Its count includes its share of the bonds, so a formally empty shell has one too.", "In our tests against measurement (in arXiv:1505.05245 and arXiv:2007.11150), r²SCAN put the d states of Zn and Cd 1.6 to 3.2 eV too high.", "Energies are from the Fermi level, and states are counted down to −12 eV, or −17 for Ba 5p and Zn 3d. A shell may have gaps between its marks, so its centre is a mean and needn't be a level. Weight in a distant band can pull a mark far out, and the centre too.", "Densities of states are of both spins, and are converged to about 5%, except beside narrow peaks and in dips. Those at the Fermi level are averaged over about 0.1 eV, so beside a steep edge they take in its tail.", "The empty d shell of Ba is projected on for the shares, and not for the counts.", "The d shell of Ba is wide enough to take in part of the neighbours' states, so its weight at the Fermi level can be too high.", "These states are calculated without spin–orbit coupling, which would split Ba 5p and Ir 5d."], "caution": "Some of these results are doubtful; see the notes after them.", "structure": {"cell": {"a": 4.232, "b": 7.406, "c": 10.426}, "sites": [["Ba", "2a", 0, 0, 0], ["Ir", "4j", 0.5, 0, 0.2677], ["Zn", "2d", 0.5, 0, 0.5], ["Zn", "8l", 0, 0.1795, 0.3131]], "relaxed_in": "r²SCAN", "starting_structure": "a calculated one from the Alexandria database"}, "values": {"filled_shells": {"Ba 5p": {"electrons_per_atom": 6.0, "centre_eV": -13.63, "lower_mark_eV": -13.8, "upper_mark_eV": -13.5}, "Ir 5d": {"electrons_per_atom": 8.7, "centre_eV": -2.4, "lower_mark_eV": -4.9, "upper_mark_eV": -1.2}, "Zn 3d": {"electrons_per_atom": 10.0, "centre_eV": -7.18, "lower_mark_eV": -7.6, "upper_mark_eV": -6.7}}, "states_at_the_fermi_level_per_eV_per_atom": 0.41, "mean_states_per_eV_per_atom_in_ranges_from_the_fermi_level": {"−1.5 to 0 eV": 0.46, "−0.3 to 0 eV": 0.38, "0 to 0.3 eV": 0.39, "0 to 1.5 eV": 0.44}, "shares_at_the_fermi_level_percent": {"Ir 5d": 29, "Ba 5d": 18, "Zn 3d": 2, "the rest": 51}, "states_at_the_fermi_level_per_eV_per_atom_of_its_element": {"Ba 5d": 0.59, "Ir 5d": 0.48, "Zn 3d": 0.012}}, "ground_state": {"method": "r²SCAN", "program": "our DFT code", "energy_above_hull_meV_per_atom": 85, "magnetic_order": "none"}, "notes_on_the_results": {"notes": ["Within 1.5 eV of the Fermi level the density of states, per eV and atom and averaged over about 0.1 eV, is highest (0.89) at the lower end of that range. Within 1.5 eV of the Fermi level it is lowest (0.36) at −0.50 eV.", "The rest of the states lies in shells that aren't named, such as most elements' outer s, or in no orbital, as between the atoms. At the Fermi level it is so large that the named shells are a poor description. Most metals' empty p shells aren't projected on, so their neighbours' counts and shares take in part of that weight."]}, "run_times": {"this_property": ["Our DFT code, r²SCAN single point with density of states, 2 runs (8 atoms, 10×10×10 k-mesh, 18×18×18 k-mesh for the density of states): 44 to 54 s each on 16 vCPUs (AMD EPYC).", "Of these, the runs added for the analysis of the shells (methods run: r²SCAN) used 12 vCPU-minutes.", "Of these, the runs added for the analysis of the Fermi level (methods run: r²SCAN) used 14 vCPU-minutes.", "A calculation may also rest on runs that weren't added for it."]}}